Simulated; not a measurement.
{"material": "amorphous SiO₂/largely crystalline HfO₂ with an oxide layer of 75% Sc and 25% Ba", "family": "dipole layers between amorphous silica and largely crystalline hafnia", "design": {"dopant": "Ba", "codopant": "Sc", "share": 75}, "added_cations_1e14_per_cm2": {"Ba": 1.81, "Sc": 5.44}, "method": "Learned potentials made this structure. NEP89 quenched the two films, and PET-MAD relaxed them, and then, with every mass set to 25 u, melted the middle of the stack at 5000 K, held it at 3200 K for 4.5 ps, cooled it to 1400 K in 9 ps and then to 100 K, and relaxed it. r²SCAN at 500 eV (PAW, Γ point, dipole correction) then relaxed it for up to 12 steps, towards 0.12 eV/Å. Atoms tagged 0 stayed where the potentials put them, and those tagged 2 moved as one body. The undoped stacks' and crystalline oxides' values were calculated beforehand in the DFT code, with the same PAW files. A threshold shift is the vacuum step of a blank, which is the same stack with a layer of HfO₂, less this stack's.", "check_against_measurements": "This method missed its check: for six elements, differences between mean shifts were 0.32 V off, where 0.25 was allowed and predicting no change gives 0.44. That supports a large change's direction, and not its size. The other quantities are unchecked. No measured shift was compared for Ba. Measured with Sc alone, in other stacks: −0.05 V for a whole film of its oxide, with fixed charge taken out (Adachi et al., ECS Transactions 11(4), 157, 2007).", "limits": "There is no silicon channel, gate metal or fixed charge, and the layer was put at the interface by hand. The potentials have no explicit long-range electrostatics. PET-MAD's energies favour large dipoles more than r²SCAN's do, so it probably exaggerates differences between layers. The slab's free faces can set its gap. The melt's height is fixed by an assumed volume for each oxide, which the added thickness mostly repeats.", "note": "This is one small glass. Its step scatters from glass to glass by 0.6 to 1.2 V, depending on the layer, so only the mean of many is a prediction. A state's shares are as the DFT code divides it among the atoms, and another division would give other shares.", "zero_of_the_shifts": "The blank only adds HfO₂ to HfO₂, which should shift nothing, yet its vacuum step lies 0.26 ± 0.05 V from that of the stack with no layer, for an unknown cause. So the zero of these shifts is unsure by about that much, and those from the blank were mostly more negative than the measured ones.", "threshold_shift_of_all_cells_V": {"mean": -0.555, "standard_error": 0.081, "cells": 128, "mean_from_the_stack_with_no_layer": -0.291}, "r2SCAN": {"vacuum_step_hafnia_less_silica_eV": -1.374, "slab_gap_eV": 3.864, "highest_filled_state_shares": {"O": 0.93, "Si": 0.01, "Hf": 0.01, "Sc": 0.05, "Ba": 0.0}, "lowest_empty_state_shares": {"O": 0.42, "Si": 0.01, "Hf": 0.29, "Sc": 0.28, "Ba": 0.01}, "threshold_shift_V": 0.078, "largest_force_left_eV_per_angstrom": 0.333, "dopants": {"Ba": {"effective_coordination_number": 8.38, "oxygen_bond_angstrom": 2.906, "share_of_its_oxygens_on_Si": 0.61, "share_of_its_oxygens_on_Hf": 0.44}, "Sc": {"effective_coordination_number": 4.95, "oxygen_bond_angstrom": 2.07, "share_of_its_oxygens_on_Si": 0.5, "share_of_its_oxygens_on_Hf": 0.54}}, "Si_O_Si_bridges": 42, "oxygens_on_one_Si": 12, "O_O_bonds": 0}, "structure_from_the_learned_potentials": {"cell_angstrom": [10.5, 10.5, 29.0], "elements": "O O Si O O O O Si O O O Si O O O Si O Si Si O O O O O O O Si O Si Si O O O Si O O Si O Si O Si O O O O Si O O Si O Si O O O O Si O O Si O O Si Si O O Si Si O Si Si O O O O Hf O O O O O O O O O Hf Hf O Hf Hf O O Hf O Hf O O O Hf O Hf Hf O O O O O O Hf Hf O O O Hf Hf O O Hf O Hf O O Hf O O O Hf O O O O Hf Hf O Hf O O O Hf O O O O Hf Hf O Sc O Ba O O Sc O O O O O Ba Sc Sc Sc Sc O O", "tags": "1000100110000110010010110010011010101111100110011111001110000100111100112212111222122212111221121121212122212211121212112222122111122211211121211111111111111111111", "positions_angstrom": [[6.463, 9.149, 10.022], [10.329, 9.98, 5.55], [3.38, 1.358, 6.253], [6.757, 5.049, 8.447], [0.506, 9.854, 10.214], [6.169, 8.656, 5.75], [4.841, 9.188, 7.932], [2.837, 7.546, 13.671], [6.258, 8.254, 16.161], [3.032, 5.545, 5.325], [8.821, 7.913, 5.626], [7.364, 7.682, 6.293], [7.902, 3.769, 6.478], [8.486, 7.54, 10.37], [3.231, 2.161, 10.651], [0.332, 0.782, 6.368], [10.494, 8.426, 7.658], [4.14, 2.072, 9.301], [10.331, 9.633, 8.747], [9.469, 2.91, 8.474], [9.173, 4.219, 10.798], [4.723, 3.605, 9.074], [4.602, 6.042, 9.97], [5.083, 0.748, 9.599], [10.488, 4.592, 6.77], [1.016, 7.548, 5.359], [10.204, 3.422, 9.82], [3.54, 8.05, 5.987], [9.413, 3.357, 6.913], [4.272, 7.202, 11.088], [1.5, 8.429, 13.909], [0.295, 0.471, 7.972], [5.404, 3.058, 14.717], [10.304, 8.426, 6.028], [2.985, 6.998, 12.112], [1.853, 0.997, 5.933], [0.308, 0.617, 11.305], [5.519, 7.31, 12.076], [3.173, 1.367, 12.104], [7.811, 3.581, 13.054], [3.932, 2.45, 14.876], [9.912, 2.078, 6.046], [6.963, 6.157, 5.99], [6.491, 4.411, 10.946], [0.84, 4.495, 9.25], [3.625, 4.202, 6.091], [1.872, 6.428, 7.49], [1.691, 0.668, 12.197], [7.782, 8.536, 9.308], [4.029, 8.679, 10.35], [5.645, 4.811, 9.632], [9.58, 0.388, 12.292], [3.558, 1.579, 7.86], [3.666, 2.724, 5.401], [7.946, 6.018, 12.42], [5.02, 9.634, 9.453], [2.756, 6.283, 14.708], [4.324, 0.111, 5.786], [2.386, 6.914, 6.007], [5.187, 4.408, 6.458], [7.48, 7.823, 7.893], [8.455, 7.51, 12.004], [4.714, 9.126, 6.331], [2.556, 3.998, 7.314], [7.642, 8.74, 12.642], [10.438, 8.007, 14.143], [7.903, 4.512, 11.77], [0.245, 2.093, 10.561], [6.7, 4.818, 6.836], [1.29, 4.928, 7.726], [9.937, 7.593, 12.665], [8.738, 9.781, 8.999], [6.544, 5.74, 23.611], [1.294, 8.494, 21.85], [3.017, 3.437, 18.05], [1.285, 5.766, 21.659], [1.21, 7.361, 17.765], [1.212, 2.25, 17.895], [8.466, 7.373, 17.742], [4.798, 8.496, 21.838], [4.796, 0.521, 21.654], [6.544, 0.49, 23.606], [6.539, 7.142, 19.62], [3.041, 5.741, 23.605], [10.046, 9.614, 22.148], [8.292, 1.777, 23.243], [3.066, 4.567, 19.968], [8.293, 7.026, 23.24], [1.277, 0.82, 19.477], [3.261, 1.828, 19.262], [1.648, 4.884, 17.925], [4.794, 1.778, 23.237], [4.792, 3.244, 21.848], [4.84, 0.561, 19.553], [6.508, 4.61, 19.981], [10.044, 8.178, 23.675], [3.038, 8.965, 16.281], [8.246, 0.815, 19.456], [6.542, 8.181, 23.662], [4.746, 5.974, 19.524], [4.793, 7.031, 23.232], [7.204, 4.499, 16.102], [6.541, 2.931, 23.672], [3.061, 3.336, 15.977], [1.29, 3.242, 21.847], [10.041, 5.737, 23.611], [8.3, 8.491, 21.85], [10.018, 8.655, 18.391], [10.039, 4.36, 22.14], [10.04, 2.929, 23.668], [3.887, 0.948, 15.484], [10.28, 4.567, 19.966], [6.586, 8.502, 18.098], [3.04, 4.362, 22.14], [1.114, 9.968, 17.993], [3.047, 8.18, 23.662], [2.974, 8.556, 18.189], [10.047, 0.488, 23.62], [10.067, 3.431, 18.287], [2.968, 7.133, 19.81], [3.041, 2.93, 23.668], [3.047, 9.613, 22.137], [8.299, 0.515, 21.662], [4.795, 5.766, 21.655], [10.026, 9.893, 20.012], [1.292, 1.777, 23.24], [3.048, 0.489, 23.604], [4.357, 0.314, 12.228], [4.842, 4.439, 17.98], [6.559, 9.904, 19.989], [6.765, 3.682, 18.2], [6.544, 4.362, 22.142], [8.29, 3.237, 21.848], [1.29, 7.028, 23.239], [10.029, 1.862, 19.74], [6.3, 1.917, 19.214], [8.291, 5.765, 21.659], [1.313, 6.046, 19.592], [4.985, 9.979, 17.836], [3.037, 9.868, 19.893], [1.289, 0.519, 21.659], [8.31, 9.88, 18.062], [6.55, 9.613, 22.137], [4.83, 9.633, 15.626], [4.646, 7.374, 18.04], [5.622, 9.324, 12.602], [10.227, 4.478, 16.427], [1.087, 0.628, 15.394], [4.186, 8.454, 13.986], [10.255, 6.759, 15.198], [8.73, 5.762, 16.424], [9.744, 9.275, 14.844], [3.159, 2.4, 13.41], [10.111, 7.235, 19.81], [8.707, 1.452, 14.976], [8.427, 4.856, 18.263], [5.464, 5.825, 14.438], [8.387, 10.39, 13.838], [7.431, 2.864, 14.795], [8.308, 6.215, 19.7], [1.329, 5.827, 16.119], [6.266, 10.284, 14.242], [8.364, 2.336, 17.944]]}, "structure_after_r2SCAN": {"cell_angstrom": [10.5, 10.5, 29.0], "elements": "O O Si O O O O Si O O O Si O O O Si O Si Si O O O O O O O Si O Si Si O O O Si O O Si O Si O Si O O O O Si O O Si O Si O O O O Si O O Si O O Si Si O O Si Si O Si Si O O O O Hf O O O O O O O O O Hf Hf O Hf Hf O O Hf O Hf O O O Hf O Hf Hf O O O O O O Hf Hf O O O Hf Hf O O Hf O Hf O O Hf O O O Hf O O O O Hf Hf O Hf O O O Hf O O O O Hf Hf O Sc O Ba O O Sc O O O O O Ba Sc Sc Sc Sc O O", "tags": "1000100110000110010010110010011010101111100110011111001110000100111100112212111222122212111221121121212122212211121212112222122111122211211121211111111111111111111", "positions_angstrom": [[6.514, 9.214, 10.02], [10.329, 9.98, 5.55], [3.38, 1.358, 6.253], [6.757, 5.049, 8.447], [0.543, 9.806, 10.188], [6.169, 8.656, 5.75], [4.841, 9.188, 7.932], [3.177, 7.61, 13.522], [6.747, 8.49, 15.552], [3.032, 5.545, 5.325], [8.821, 7.913, 5.626], [7.364, 7.682, 6.293], [7.902, 3.769, 6.478], [8.48, 7.476, 10.364], [3.234, 2.13, 10.585], [0.332, 0.782, 6.368], [10.494, 8.426, 7.658], [4.172, 2.081, 9.265], [10.331, 9.633, 8.747], [9.469, 2.91, 8.474], [9.256, 4.329, 10.663], [4.723, 3.605, 9.074], [4.635, 6.048, 9.844], [5.173, 0.798, 9.525], [10.488, 4.592, 6.77], [1.016, 7.548, 5.359], [10.251, 3.383, 9.802], [3.54, 8.05, 5.987], [9.413, 3.357, 6.913], [4.401, 7.214, 10.957], [1.762, 8.376, 13.729], [0.295, 0.471, 7.972], [5.5, 3.339, 14.05], [10.304, 8.426, 6.028], [3.173, 6.978, 11.999], [1.853, 0.997, 5.933], [0.358, 0.533, 11.305], [5.728, 7.327, 11.828], [3.248, 1.286, 11.992], [8.089, 3.29, 12.75], [4.168, 2.651, 14.586], [9.912, 2.078, 6.046], [6.963, 6.157, 5.99], [6.54, 4.432, 10.928], [0.911, 4.424, 9.242], [3.625, 4.202, 6.091], [1.872, 6.428, 7.49], [1.794, 0.558, 12.098], [7.807, 8.506, 9.314], [4.093, 8.719, 10.306], [5.667, 4.8, 9.619], [9.76, 0.182, 12.4], [3.558, 1.579, 7.86], [3.666, 2.724, 5.401], [8.085, 5.89, 12.469], [5.062, 9.689, 9.418], [3.256, 6.362, 14.554], [4.324, 0.111, 5.786], [2.386, 6.914, 6.007], [5.187, 4.408, 6.458], [7.48, 7.823, 7.893], [8.574, 7.388, 11.995], [4.714, 9.126, 6.331], [2.556, 3.998, 7.314], [7.764, 8.582, 12.698], [10.768, 7.775, 14.008], [7.999, 4.435, 11.672], [0.19, 2.034, 10.603], [6.7, 4.818, 6.836], [1.29, 4.928, 7.726], [10.09, 7.533, 12.554], [8.749, 9.766, 9.031], [7.079, 5.47, 23.081], [1.829, 8.224, 21.32], [3.513, 3.188, 17.663], [1.82, 5.496, 21.129], [1.768, 7.09, 17.238], [1.762, 1.952, 17.4], [8.842, 7.066, 17.092], [5.333, 8.226, 21.309], [5.331, 0.25, 21.124], [7.079, 0.22, 23.076], [6.994, 6.92, 19.044], [3.576, 5.471, 23.075], [10.582, 9.344, 21.618], [8.827, 1.506, 22.713], [3.595, 4.29, 19.449], [8.828, 6.755, 22.711], [1.802, 0.501, 18.95], [3.756, 1.564, 18.845], [1.99, 4.55, 17.56], [5.329, 1.508, 22.707], [5.328, 2.974, 21.318], [5.358, 0.343, 19.075], [7.067, 4.392, 19.448], [10.579, 7.908, 23.145], [3.474, 9.16, 15.881], [8.812, 0.509, 18.98], [7.077, 7.911, 23.132], [5.277, 5.735, 18.952], [5.328, 6.76, 22.702], [7.603, 3.996, 15.68], [7.076, 2.661, 23.142], [3.279, 3.648, 15.553], [1.825, 2.971, 21.318], [10.576, 5.466, 23.081], [8.835, 8.22, 21.32], [10.469, 8.367, 17.709], [10.574, 4.09, 21.611], [10.575, 2.659, 23.138], [4.466, 1.357, 15.561], [10.761, 4.334, 19.508], [7.11, 8.319, 17.528], [3.575, 4.092, 21.611], [1.537, 9.692, 17.468], [3.582, 7.91, 23.132], [3.446, 8.292, 17.635], [10.582, 0.218, 23.09], [10.617, 3.148, 17.862], [3.523, 6.845, 19.251], [3.576, 2.66, 23.138], [3.582, 9.343, 21.607], [8.834, 0.245, 21.133], [5.33, 5.495, 21.125], [10.494, 9.59, 19.448], [1.827, 1.507, 22.71], [3.583, 0.219, 23.074], [4.49, 0.314, 12.082], [5.348, 4.15, 17.492], [7.093, 9.632, 19.468], [7.31, 3.371, 17.705], [7.079, 4.092, 21.612], [8.825, 2.967, 21.318], [1.826, 6.757, 22.709], [10.611, 1.588, 19.295], [6.799, 1.658, 18.736], [8.826, 5.495, 21.129], [1.776, 5.841, 19.091], [5.521, 9.797, 17.384], [3.539, 9.564, 19.347], [1.824, 0.248, 21.129], [8.794, 9.626, 17.518], [7.085, 9.343, 21.607], [5.23, 9.861, 15.302], [5.144, 7.096, 17.338], [5.87, 9.354, 12.3], [10.722, 3.987, 15.886], [1.318, 0.546, 14.992], [4.499, 8.592, 13.696], [10.769, 6.352, 14.804], [9.222, 5.233, 15.827], [10.07, 8.894, 14.951], [3.167, 2.231, 13.347], [10.557, 6.972, 19.166], [8.852, 1.236, 14.879], [8.984, 4.566, 17.719], [5.869, 5.97, 14.431], [8.602, 10.07, 13.976], [7.382, 2.37, 14.272], [8.757, 5.943, 19.144], [1.867, 5.293, 15.646], [6.547, 10.683, 13.861], [8.916, 2.045, 17.582]]}, "run_times": ["melt and quench of 2 cells with the learned potential PET-MAD, 64 runs (163 atoms): 2,089 to 5,390 s each on 4 vCPUs (AMD EPYC, Intel Xeon).", "r²SCAN relaxation, 128 runs (163 atoms): 116 to 1,160 s each on 16 vCPUs (AMD EPYC, Intel Xeon).", "HSE06 single point, 4 runs (163 atoms): 442 to 1,558 s each on 16 vCPUs (AMD EPYC, Intel Xeon)."]}